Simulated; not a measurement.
{"formula": "NaPO3NH3", "space_group": "P6_3", "property": "lattice thermal conductivity", "of": {"temperature_K": 300}, "method": {"name": "the phonons' Boltzmann equation with three-phonon, four-phonon and isotope scattering, and wave-like tunnelling between branches, on forces from r²SCAN", "program": "The DFT code, and phono3py 4.13, with our own scripts for the force constants, the four-phonon rates and the isotopes' scattering", "known_error": "In our test of r²SCAN near 300 K on 44 crystals that are bonded in three dimensions, it lay typically 13% above single crystals' measured values and 50% above polycrystals', and one in ten was off by a factor of 2. None of those was a metal or a magnet, or held hydrogen. Our first tests had four-phonon rates from the quartic constants alone. With this record's method, on r²SCAN's or r²SCAN+rVV10's forces from the DFT code, 68 crystals' conductivities near 300 K lay a median of 12% above their measured values, and missed them by a factor of 1.3 on average. Most of those have no molecular ion."}, "notes": ["The crystal is taken as perfectly ordered, and any mixing of its elements on one kind of site, as in a solid solution, would usually lower the conductivity, and greatly if their masses differ widely.", "The conductivity is a mean over directions, for the perfect lattice as it is at 0 K, whether or not that survives to this temperature.", "The force constants were fitted to the forces in 78 randomly displaced supercells, with Born charges found by perturbation theory with r²SCAN.", "The strongest bonds set the cubic forces' share, which says little of a loosely held atom.", "The carriers' medians are weighted by the heat that each mode carries, and that of the free path needn't be the product of the other two. These medians follow whichever modes still carry the heat, so more scattering can raise them.", "Branches are counted from the lowest at each wavevector.", "The phonons' mesh has 343 wavevectors, and a listed mode's share of the heat is that of all its equivalent wavevectors together. The modes nearest Γ also stand for the longer waves that the mesh misses, so their shares, and those of the lowest frequencies, depend on the mesh.", "Tunnelling between branches is in the conductivity, and is left out of the shares of the heat and of the medians.", "The grains' walls are taken to scatter every phonon. The values by axis within one grain have the bulk crystal's tunnelling.", "Hydrogen's zero-point motion is large, and its effect on the force constants is left out. In our test, r²SCAN gave LiH 1.5 times its measured conductivity, and NaH 3 times a pressed pellet's.", "Wavevectors q are in the reciprocal axes of the conventional cell.", "The remaining notes are on the crystal's structure and ground state.", "The gap in r²SCAN is typically 20 to 30% too narrow, by our tests."], "structure": {"cell": {"a": 5.743, "c": 5.995}, "sites": [["Na", "2a", 0, 0, 0], ["P", "2b", "1/3", "2/3", 0.1901], ["O", "6c", 0.1495, 0.3739, 0.2485], ["N", "2b", "1/3", "2/3", 0.8923], ["H", "6c", 0.1549, 0.6473, 0.8314]], "relaxed_in": "r²SCAN", "starting_structure": "a calculated one from the Materials Project"}, "values": {"conductivity_W_per_m_K": 3.0, "conductivity_by_axis_W_per_m_K": {"a": 3.0, "b": 3.0, "c": 3.0}, "isotopically_pure_conductivity_W_per_m_K": 3.0, "conductivity_in_100_nm_grains_W_per_m_K": 2.6, "conductivity_by_axis_within_one_100_nm_grain_W_per_m_K": {"a": 2.7, "b": 2.7, "c": 2.5}, "frequency_below_which_heat_is_carried_in_100_nm_grains_cm-1": {"50%": 96, "90%": 181}, "percent_of_heat_by_the_lowest_three_branches_in_100_nm_grains": 73, "lattice_thermal_diffusivity_mm2_per_s": 1.4, "isochoric_heat_capacity_MJ_per_m3_K": 2.2, "heat_carriers": {"median_free_path_nm": null, "median_speed_km_per_s": 3.1, "median_lifetime_ps": null, "percent_of_heat_capacity_that_carries_half_the_heat": null}, "frequency_below_which_heat_is_carried_cm-1": {"50%": 87, "90%": 168}, "percent_of_heat_by_frequency_cm-1": {"0 to 50": 19, "50 to 75": 20, "75 to 100": 20, "100 to 125": 20, "125 to 150": 7, "150 to 175": 3, "175 to 200": 3, "200 to 225": 2, "over 225": 4}, "percent_of_heat_by_branch": {"1": 26, "2": 21, "3": 30, "4": 4, "5": 5, "6": 3, "7 to 54": 12}, "modes_that_carry_the_most_heat": [{"branch": 3, "at": "q = (1/7, 0, 0)", "equivalent_wavevectors": 6, "frequency_cm-1": 63, "speed_km_per_s": 6.3, "lifetime_ps": null, "percent_of_heat": null}, {"branch": 1, "at": "q = (1/7, 0, 1/7)", "equivalent_wavevectors": 12, "frequency_cm-1": 39, "speed_km_per_s": 3.1, "lifetime_ps": null, "percent_of_heat": null}, {"branch": 3, "at": "q = (1/7, 0, 1/7)", "equivalent_wavevectors": 12, "frequency_cm-1": 77, "speed_km_per_s": 5.9, "lifetime_ps": null, "percent_of_heat": null}, {"branch": 3, "at": "q = (0, 0, 1/7)", "equivalent_wavevectors": 2, "frequency_cm-1": 39, "speed_km_per_s": 4.7, "lifetime_ps": null, "percent_of_heat": null}, {"branch": 1, "at": "q = (1/7, 0, 2/7)", "equivalent_wavevectors": 12, "frequency_cm-1": 58, "speed_km_per_s": 3.0, "lifetime_ps": null, "percent_of_heat": null}, {"branch": 2, "at": "q = (1/7, 0, 1/7)", "equivalent_wavevectors": 12, "frequency_cm-1": 47, "speed_km_per_s": 3.6, "lifetime_ps": null, "percent_of_heat": null}, {"branch": 1, "at": "q = (1/7, 0, 0)", "equivalent_wavevectors": 6, "frequency_cm-1": 36, "speed_km_per_s": 3.6, "lifetime_ps": null, "percent_of_heat": null}, {"branch": 2, "at": "q = (1/7, 0, 0)", "equivalent_wavevectors": 6, "frequency_cm-1": 37, "speed_km_per_s": 3.8, "lifetime_ps": null, "percent_of_heat": null}], "heat_capacity_weighted_anharmonic_linewidth_percent_of_frequency": 2.5, "cubic_forces_at_classical_thermal_displacements_percent_of_harmonic": 16, "four_phonon_percent_of_heat_carrying_phonons_scattering": 8, "tunnelling_percent_of_conductivity": 10}, "ground_state": {"method": "r²SCAN", "program": "dft", "energy_above_hull_meV_per_atom": 0, "magnetic_order": "none"}, "notes_on_the_results": {"notes": ["The isotopes' scattering is by Tamura's formula, with each atom's density of modes from our own sum over 18,518 wavevectors, in place of phono3py's widths.", "The four-phonon rates are our own sum of the golden rule. Beside the quartic constants, their amplitude has the cubic ones in second order, which cancel much of the quartic term where stiff bonds swing.", "Resonances, which the three-phonon rates already count, are subtracted from the four-phonon ones, and a rate that then falls below zero is set to zero.", "In a piezoelectric crystal single modes' lifetimes are sensitive to the dynamical quadrupoles, which are left out. So the listed modes have no lifetimes or shares of the heat, and only the speed is given for the carriers.", "The conductivity would be 9% higher without four-phonon scattering, and 1% higher in the relaxation-time approximation.", "Our own correction for the longest sound waves, which phono3py's mesh samples poorly, gives 12% of the conductivity.", "Tunnelling isn't calculated again for the mean values without four-phonon scattering, with one isotope of each element and in grains, but is held at 0.30 W/(m K).", "By the fitted force constants, the lowest optical mode at Γ is 127 cm⁻¹, with 66% of its kinetic energy on O, 17% on P and 12% on Na; and the lowest mode of the waves that double the cell, at A, is 90 cm⁻¹, moving the atoms mostly perpendicular to c, with 48% of its kinetic energy on O, 23% on P and 20% on Na.", "A separate calculation of its harmonic spectrum, by frozen waves, found no imaginary mode at its own wavevectors."]}, "run_times": {"this_property": ["Drawing of randomly displaced supercells: 3 s on 4 vCPUs (Intel Xeon).", "r²SCAN single point, 74 runs: from 8 s (72 atoms, 6 k-points) to 14 s (90 atoms, 9 k-points) on 16 vCPUs, summing to 13 min.", "r²SCAN single point, 8 runs (54 atoms): from 13 s to 21 s (both of those: 2×2×2 k-mesh) on 4 vCPUs, summing to 2.1 min.", "r²SCAN DFPT permittivity and Born charges with their ground state (18 atoms, 4×4×4 k-mesh, further k-points of its own for the field's response): 8 s on 16 vCPUs (AMD EPYC).", "phono3py and our own script, phonon Boltzmann transport with three-phonon scattering and randomly sampled four-phonon processes, after a fit of force constants to given forces (18 atoms, 343 three-phonon q-points): 25 min on 16 vCPUs (AMD EPYC).", "Together these used 10 vCPU-hours."]}}